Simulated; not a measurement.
{"formula": "C14H9BrO3S", "space_group": "P2_1", "property": "electric field gradients and quadrupole couplings", "method": {"name": "r²SCAN+rVV10", "program": "dft", "known_error": "In our tests on 74 crystals, 83 quadrupole couplings of various elements lay typically 10% from the measured ones, and within 25% four times in five, though small ones can be far off."}, "notes": ["The gradients are for atoms at rest. Vzz is the tensor's principal value of largest size. A coupling is the size of eQVzz/h, for the isotope's tabulated quadrupole moment Q (Stone, IAEA, INDC(NDS)-0833, 2021). A site's number counts its element's sites in the structure's order.", "Our tests had no ²H. Where water or a CH₃, NH₃ or NH₄ group turns, a measured coupling is an average, and can be far smaller.", "The remaining notes are on the crystal's structure and ground state.", "In a crystal of molecules, the gap in r²SCAN+rVV10 was typically 35 to 45% narrower than by G₀W₀ in our tests."], "caution": "Some of these results are doubtful; see the notes after them.", "structure": {"cell": {"a": 3.83, "b": 10.77, "c": 14.601, "beta": 95.36}, "sites": [["C", "2a", 0.0536, 0, 0.1934], ["C", "2a", 0.0635, 0.0742, 0.5193], ["C", "2a", 0.0698, 0.0138, 0.3595], ["C", "2a", 0.1427, 0.0597, 0.6138], ["C", "2a", 0.1491, 0.9345, 0.1114], ["C", "2a", 0.168, 0.9531, 0.285], ["C", "2a", 0.1662, 0.9877, 0.4552], ["C", "2a", 0.2183, 0.9024, 0.9459], ["C", "2a", 0.2911, 0.8203, 0.0914], ["C", "2a", 0.3271, 0.9542, 0.6415], ["C", "2a", 0.3307, 0.8013, -0.0026], ["C", "2a", 0.3561, 0.8804, 0.4859], ["C", "2a", 0.3905, 0.2997, 0.2786], ["C", "2a", 0.4295, 0.8668, 0.5789], ["H", "2a", 0.0833, 0.6548, 0.5065], ["H", "2a", 0.1003, 0.5938, 0.6538], ["H", "2a", 0.0608, 0.1267, 0.6629], ["H", "2a", 0.1205, 0.3076, 0.2484], ["H", "2a", 0.2258, 0.9154, 0.8728], ["H", "2a", 0.3398, 0.8733, 0.2912], ["H", "2a", 0.4353, 0.7176, 0.9696], ["H", "2a", 0.4427, 0.8122, 0.4383], ["H", "2a", 0.4655, 0.7282, 0.7553], ["O", "2a", 0.1173, 0.5977, 0.8184], ["O", "2a", 0.3953, 0.2722, 0.375], ["O", "2a", 0.4361, 0.9182, 0.7286], ["S", "2a", 0.0652, 0.0177, 0.0105], ["Br", "2a", 0.416, 0.6908, 0.1754]], "relaxed_in": "r²SCAN+rVV10", "starting_structure": "a measured one from the Crystallography Open Database"}, "values": {"sites": {"C1": {"Vzz_1e21_V_per_m2": 4.02, "asymmetry": 0.28}, "C2": {"Vzz_1e21_V_per_m2": 2.81, "asymmetry": 0.0}, "C3": {"Vzz_1e21_V_per_m2": 4.12, "asymmetry": 0.29}, "C4": {"Vzz_1e21_V_per_m2": 1.87, "asymmetry": 0.38}, "C5": {"Vzz_1e21_V_per_m2": -1.59, "asymmetry": 0.98}, "C6": {"Vzz_1e21_V_per_m2": 1.96, "asymmetry": 0.6}, "C7": {"Vzz_1e21_V_per_m2": 2.15, "asymmetry": 0.27}, "C8": {"Vzz_1e21_V_per_m2": -2.36, "asymmetry": 0.42}, "C9": {"Vzz_1e21_V_per_m2": -2.89, "asymmetry": 0.89}, "C10": {"Vzz_1e21_V_per_m2": -3.56, "asymmetry": 0.41}, "C11": {"Vzz_1e21_V_per_m2": 1.98, "asymmetry": 0.57}, "C12": {"Vzz_1e21_V_per_m2": 1.7, "asymmetry": 0.16}, "C13": {"Vzz_1e21_V_per_m2": -5.19, "asymmetry": 0.97}, "C14": {"Vzz_1e21_V_per_m2": -3.39, "asymmetry": 0.55}, "H1": {"Vzz_1e21_V_per_m2": 2.89, "asymmetry": 0.08, "isotope": "2H", "quadrupole_coupling_size_MHz": 0.2, "highest_NQR_line_MHz": 0.154}, "H2": {"Vzz_1e21_V_per_m2": 2.8, "asymmetry": 0.04, "isotope": "2H", "quadrupole_coupling_size_MHz": 0.193, "highest_NQR_line_MHz": 0.147}, "H3": {"Vzz_1e21_V_per_m2": 2.87, "asymmetry": 0.07, "isotope": "2H", "quadrupole_coupling_size_MHz": 0.198, "highest_NQR_line_MHz": 0.152}, "H4": {"Vzz_1e21_V_per_m2": 2.66, "asymmetry": 0.08, "isotope": "2H", "quadrupole_coupling_size_MHz": 0.184, "highest_NQR_line_MHz": 0.141}, "H5": {"Vzz_1e21_V_per_m2": 2.9, "asymmetry": 0.07, "isotope": "2H", "quadrupole_coupling_size_MHz": 0.201, "highest_NQR_line_MHz": 0.154}, "H6": {"Vzz_1e21_V_per_m2": 2.9, "asymmetry": 0.09, "isotope": "2H", "quadrupole_coupling_size_MHz": 0.2, "highest_NQR_line_MHz": 0.155}, "H7": {"Vzz_1e21_V_per_m2": 2.88, "asymmetry": 0.07, "isotope": "2H", "quadrupole_coupling_size_MHz": 0.199, "highest_NQR_line_MHz": 0.153}, "H8": {"Vzz_1e21_V_per_m2": 2.9, "asymmetry": 0.07, "isotope": "2H", "quadrupole_coupling_size_MHz": 0.2, "highest_NQR_line_MHz": 0.154}, "H9": {"Vzz_1e21_V_per_m2": 2.41, "asymmetry": 0.06, "isotope": "2H", "quadrupole_coupling_size_MHz": 0.167, "highest_NQR_line_MHz": 0.128}, "O1": {"Vzz_1e21_V_per_m2": -15.9, "asymmetry": 0.11, "isotope": "17O", "quadrupole_coupling_size_MHz": 9.82, "highest_NQR_line_MHz": 2.94}, "O2": {"Vzz_1e21_V_per_m2": 17.2, "asymmetry": 0.9, "isotope": "17O", "quadrupole_coupling_size_MHz": 10.7, "highest_NQR_line_MHz": 2.86}, "O3": {"Vzz_1e21_V_per_m2": 16.5, "asymmetry": 0.87, "isotope": "17O", "quadrupole_coupling_size_MHz": 10.2, "highest_NQR_line_MHz": 2.76}, "S": {"Vzz_1e21_V_per_m2": 15.9, "asymmetry": 0.48, "isotope": "33S", "quadrupole_coupling_size_MHz": 26.7, "highest_NQR_line_MHz": 13.9}, "Br": {"Vzz_1e21_V_per_m2": 76.0, "asymmetry": 0.11, "Vzz_axis": "towards a neighbouring C", "isotope": "79Br", "quadrupole_coupling_size_MHz": 567, "highest_NQR_line_MHz": 284}}}, "ground_state": {"method": "r²SCAN+rVV10", "program": "dft", "energy_above_hull_meV_per_atom": 304, "magnetic_order": "none"}, "notes_on_the_results": {"notes": ["Among the atoms of Br, Vzz lies along 2 different directions.", "By Löwdin's projections, Br's p orbital along the axis of Vzz holds 1.19 electrons, and the two across it 1.93 each on average. These counts move charge from anions to cations, so they compare only between sites with like neighbours, and to about 0.03 electron. In our tests such counts followed large changes of a gradient, but not always those of about 10%.", "Where the asymmetry is near 1, Vzz's sign and axis say little.", "The remaining notes are on the crystal's structure and ground state.", "Its volume ends 7% smaller than in the measured structure from which it began. The calculation leaves out thermal and zero-point expansion."]}, "run_times": {"this_property": ["r²SCAN+rVV10 single point with electric field gradients (56 atoms, 64 k-points): 23 s on 16 vCPUs (AMD EPYC).", "r²SCAN+rVV10 single point (56 atoms, 64 k-points): 47 s on 16 vCPUs (Intel Xeon).", "Together these used 19 vCPU-minutes."]}}